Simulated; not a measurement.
{"formula": "C11H12ClFN2O2", "space_group": "P-1", "property": "spin–orbit splittings at the band edges", "method": {"name": "r²SCAN with spin–orbit coupling", "program": "dft", "known_error": "In our tests on 11 semiconductors with no atom heavier than tellurium, r²SCAN's split-off energies were typically 5% under the measured ones (in Carrier and Wei, arXiv:cond-mat/0403409), while its gaps are usually too narrow, and its spin splittings have had only one test against measurement (Sakano et al., arXiv:1205.3005)."}, "notes": ["The bands, and so the gap, were made self-consistent with spin–orbit coupling, with no atom moved.", "The crystal has an inversion, which with time reversal keeps every level twofold, so no band's spins are split.", "Coordinates of k are in the reciprocal axes of the conventional cell.", "The remaining notes are on the crystal's structure and ground state.", "In a crystal of molecules, the gap in r²SCAN+rVV10 was typically 35 to 45% narrower than by G₀W₀ in our tests."], "structure": {"cell": {"a": 7.153, "b": 7.394, "c": 11.336, "alpha": 72.03, "beta": 84.59, "gamma": 71.76}, "sites": [["C", "2i", 0.0116, 0.1155, 0.1424], ["C", "2i", 0.0201, 0.2396, 0.3254], ["C", "2i", 0.0422, 0.7215, 0.7973], ["C", "2i", 0.0408, 0.6077, 0.617], ["C", "2i", 0.1557, 0.5299, 0.8563], ["C", "2i", 0.1557, 0.4182, 0.6794], ["C", "2i", 0.2129, 0.3769, 0.8011], ["C", "2i", 0.3557, 0.5075, 0.206], ["C", "2i", 0.3978, 0.5203, 0.3304], ["C", "2i", 0.4438, 0.8062, 0.6633], ["C", "2i", 0.4609, 0.2912, 0.2099], ["H", "2i", -0.0013, 0.642, 0.5214], ["H", "2i", 0.044, 0.8314, 0.9522], ["H", "2i", 0.0487, 1.005, 0.8045], ["H", "2i", 0.1715, 0.0503, 0.1389], ["H", "2i", 0.1829, 0.9447, 0.3471], ["H", "2i", 0.189, 0.0314, 0.4717], ["H", "2i", 0.2046, 0.3001, 0.6357], ["H", "2i", 0.1965, 0.5496, 0.1942], ["H", "2i", 0.3616, 0.2111, 0.2], ["H", "2i", 0.409, 0.6162, 0.1335], ["H", "2i", 0.4257, 0.7248, 0.8607], ["H", "2i", 0.4412, 0.6866, 0.5141], ["O", "2i", 0.3408, 0.9768, 0.6209], ["O", "2i", 0.3466, 0.6675, 0.3671], ["N", "2i", 0.1378, 0.0569, 0.3859], ["N", "2i", 0.4932, 0.6645, 0.6004], ["Cl", "2i", 0.3588, 0.1436, 0.883], ["F", "2i", 0.2177, 0.4891, 0.9732]], "relaxed_in": "r²SCAN+rVV10", "starting_structure": "a measured one from the Crystallography Open Database"}, "values": {"r²SCAN_gap_without_the_coupling_eV": 3.02, "r²SCAN_gap_with_the_coupling_eV": 3.02, "valence_top_at": "near k = (0.5, 0.06, 0.29)", "conduction_bottom_at": "near k = (−0.17, 0.08, 0.17)", "valence_spin_splitting_meV": 0, "valence_spin_splitting_coefficient_α_eV_Å": 0, "conduction_spin_splitting_meV": 0, "conduction_spin_splitting_coefficient_α_eV_Å": 0}, "ground_state": {"method": "r²SCAN+rVV10", "program": "dft", "energy_above_hull_meV_per_atom": 235, "magnetic_order": "none"}, "notes_on_the_results": {"notes": ["Without the coupling, neither edge is a threefold level that lies clear of the other bands, so no split-off energy is given.", "The remaining notes are on the crystal's structure and ground state.", "Its volume ends 6% smaller than in the measured structure from which it began. The calculation leaves out thermal and zero-point expansion."]}, "run_times": {"this_property": ["r²SCAN single point, 2 runs (58 atoms): 7 s (18 k-points) and 16 s (90 k-points) on 16 vCPUs (AMD EPYC).", "r²SCAN single point with band energies, 2 runs (58 atoms, 18 k-points): 12 s (bands at 53 k-points) and 23 s (bands at 110 k-points) on 16 vCPUs (AMD EPYC).", "r²SCAN+SOC single point with band energies (58 atoms, 18 k-points, with a search for the band edges over many further k-points): 21 s on 16 vCPUs (AMD EPYC).", "Together these used 21 vCPU-minutes."]}}